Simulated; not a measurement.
{"formula": "Cr2B", "space_group": "I4/mcm", "property": "dilute substitutional solute", "of": {"solute": "O", "on_the_site_of": "B"}, "method": {"name": "r²SCAN supercell, relaxed in a fixed cell and corrected for its strain", "program": "dft", "known_error": "In pure non-magnetic metals, plain r²SCAN missed 22 measured heats of solution by 0.13 eV on average and up to 0.5, 32 changes of volume by 0.6 Å³ and up to 3.8, with transition metals' the worst, and 18 bindings with a vacancy by 0.07 eV and up to 0.2, and all three heats at saturation were 0.3 to 0.7 eV too high; no compound was checked."}, "notes": ["One atom of O took the place of one of B in a supercell of 96 atoms that repeats every 10.2 Å, and the atoms were relaxed in the fixed cell.", "The remaining notes are on the crystal's structure and ground state.", "A real form can lie above another if it is made at high pressure or temperature. DFT can also misrank two forms, as r²SCAN puts rutile above anatase, and hcp Co above bcc.", "r²SCAN puts the magnetic metals Cr, Fe and Co too low in energy beside many of their compounds, so one that has been made can seem unstable, most of all where that element is among its competing phases."], "structure": {"cell": {"a": 5.108, "c": 4.245}, "sites": [["Cr", "8h", 0.166, 0.666, 0], ["B", "4a", 0, 0, 0.25]], "relaxed_in": "r²SCAN", "starting_structure": "a measured one from the Crystallography Open Database"}, "values": {"replaces": "B", "heat_of_solution_from_its_element_eV": 0.3, "chemical_potential_of_the_replaced_atom_for_that_heat_from_its_element_eV": -0.85, "heat_of_solution_at_saturation_eV": 4.36, "change_of_volume_Å3_per_solute_atom": 0.1}, "ground_state": {"method": "r²SCAN", "program": "dft", "energy_above_hull_meV_per_atom": 66, "magnetic_order": "none"}, "notes_on_the_results": {"notes": ["Its heat of solution on B is 0.30 eV, counted from O₂ molecules. By these energies the host lies above a mixture of other phases, and so can't grow in equilibrium. The conditions that those would set stand in for its growth, with a chemical potential, counted from the element at 0 K, of −0.85 eV for B. At saturation the heat on B is 4.36 eV, with chemical potentials, counted from the elements at 0 K, of −4.06 eV for O and −0.85 eV for B, in equilibrium with elemental Cr, solid CrB from the Materials Project and solid Cr₂O₃ from the Materials Project. The higher the heat at saturation, the less dissolves there. The other elements' sites weren't calculated, and may be cheaper. The host lies 66 meV per atom above its competing phases of other formulas, and is taken as level with them for the chemical potentials, which is a convention: setting them by the host and some of those phases could move a heat by many times that much.", "Relaxing moves the nearest atoms: 2 B by 0.27 Å outwards; 8 Cr by 0.04 Å inwards. The O stays on the site, and as nearest neighbours has 8 Cr at 2.14 Å and 2 B at 2.39 Å. By the cell's stress and the host's bulk modulus, each atom of O would hardly change the crystal's volume, by 0.1 Å³. This state has no moments, and no run started with one on the solute.", "No site between the atoms was calculated. The cell was relaxed again after the O had been pushed 0.3 Å off its place, so that no symmetry could hold it. That gained no more than 0.02 eV. A lower form may still have been missed. Zero-point motion and the entropy of vibrations are left out.", "The remaining notes are on the crystal's structure and ground state.", "Another structure of this formula, one from the Materials Project in space group Fddd, lies 7 meV per atom below the crystal."]}, "run_times": {"this_property": ["Choice of a supercell: 2 s on 16 vCPUs (Intel Xeon).", "r²SCAN single point (6 atoms, 3,200 k-points): 24 s on 16 vCPUs (AMD EPYC).", "r²SCAN single point, 4 runs: from 22 s (6 atoms, 3,200 k-points) to 2.1 min (96 atoms, 200 k-points) on 16 vCPUs (AMD EPYC), summing to 4.7 min.", "r²SCAN relaxation in a fixed cell, 3 runs (96 atoms, 16 k-points): from 35 s (4 steps) to 64 s (6 steps) on 16 vCPUs (AMD EPYC), summing to 2.3 min.", "Together these used 2.0 vCPU-hours.", "Its runs, timed or not, include those on the perfect crystal, but not any shared ones behind its elements' energies and its competing phases."]}}